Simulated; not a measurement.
{"formula": "Ba2Cu2HfS5", "space_group": "C2/m", "property": "electronic permittivity and Born charges", "method": {"name": "HSE06 perturbation theory, with the ions held, on the structure from r²SCAN", "program": "dft", "known_error": "In our tests of HSE06 on 19 crystals without moments, the electronic permittivity was typically 2% from the measured one, and at worst 35% too low."}, "notes": ["The structure's stability wasn't tested in HSE06.", "The values leave out spin–orbit coupling.", "The remaining notes are on the crystal's structure and ground state.", "r²SCAN puts Cu's and Ag's filled d levels too high, so such a compound's gap is typically 0.6 to 1.1 eV too narrow, and can close."], "caution": "Some of these results are doubtful; see the notes after them.", "values": {"electronic_permittivity": null, "refractive_index": null, "principal_refractive_indices": null, "birefringence": null, "reflectance_below_the_gap": null, "electronic_polarisability_Å3_per_formula_unit": null, "electronic_permittivity_tensor": null, "born_charges_e": null}, "structure": {"cell": {"a": 13.672, "b": 3.939, "c": 9.189, "beta": 116.07}, "sites": [["Ba", "4i", 0.1782, 0, 0.702], ["Cu", "4i", 0.4488, 0, 0.7079], ["Hf", "2a", 0, 0, 0], ["S", "2d", 0, 0.5, 0.5], ["S", "4i", 0.1417, 0, 0.2961], ["S", "4i", 0.3918, 0, 0.0536]], "relaxed_in": "r²SCAN", "starting_structure": "a calculated one, made by putting other elements into a structure from the Materials Project or the Crystallography Open Database and relaxing it with the learned potential PET-OMat"}, "ground_state": {"method": "r²SCAN", "program": "dft", "energy_above_hull_meV_per_atom": 0, "magnetic_order": "none"}, "notes_on_the_results": {"notes": ["Those differ slightly, which adds to the error of any difference between the runs, and can by itself fail a check.", "The numbers that follow are only as calculated, and are too unsure to count as results. The response to a field didn't converge with the k-points of our usual mesh, and no finer one was run.", "Electronic permittivity ε∞, with the ions held: 6.54 along b, and from 5.53 to 6.50 in the plane of a and c, with a mean of 6.19. Well below the gap and above the vibrations, the mean gives a refractive index of 2.488, and the birefringence is 0.206.", "Born charges in e, as means over directions: Ba +2.94 (principal values +2.51, +2.57 and +3.74), Cu +0.45 (principal values +0.16, +0.42 and +0.77), Hf +5.01 (principal values +2.66, +5.54 and +6.81), S1 −2.38 (principal values −2.79, −2.27 and −2.08), S2 −2.24 (principal values −3.07, −1.92 and −1.72), S3 −2.47 (principal values −3.44, −2.36 and −1.60).", "Where the gap without exact exchange is narrow or closed, as it is here, HSE06's electronic permittivity can be far off."]}, "run_times": {"this_property": ["HSE06 single point (10 atoms, 36 k-points): 21 s on 16 vCPUs (Intel Xeon).", "HSE06 DFPT permittivity and Born charges with their ground state (10 atoms, 36 k-points): 15 min on 16 vCPUs (Intel Xeon).", "r²SCAN DFPT permittivity and Born charges with their ground state (10 atoms, 36 k-points): 96 s on 16 vCPUs (Intel Xeon).", "r²SCAN DFPT permittivity and Born charges with their ground state (10 atoms, 200 k-points, further k-points of its own for the field's response): 1.9 min on 16 vCPUs (AMD EPYC).", "Together these used 5.0 vCPU-hours."]}}